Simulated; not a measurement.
{"formula": "Fe5Ir", "space_group": "P4/mmm", "property": "plasma frequency and Fermi velocity", "method": {"name": "r²SCAN", "program": "The DFT code and BoltzTraP2 26.3.1", "known_error": "In our tests on 28 metals, its plasma frequencies missed the measured ones by 13% in the median and were mostly too high, most of all in the magnets Fe and FeSn, at 1.7 and 2.6 times the measured."}, "notes": ["BoltzTraP2 interpolated the bands from 270 irreducible k-points. The sums over the Fermi surface are at 300 K, without spin–orbit coupling. The plasma frequency is Drude's, unscreened. All electrons are taken to have one mean free path λ, which isn't calculated. Correlations that make electrons heavier are left out.", "These are the figures of the magnetic order that is given, and can change much with that order.", "The remaining notes are on the crystal's structure and ground state.", "r²SCAN puts the magnetic metals Cr, Fe and Co too low in energy beside many of their compounds, so one that has been made can seem unstable, most of all where that element is among its competing phases.", "The magnetic orders were compared without spin–orbit coupling, which is strong on Ir, and can change which is lowest.", "r²SCAN can give a metal moments that are too large, or that the real one lacks, and can choose the wrong order."], "caution": "The crystal's structure or ground state is in some doubt; see the notes after the results.", "values": {"plasma_frequency_eV": 5.31, "rms_fermi_velocity_1e5_m_per_s": 5.43, "resistivity_times_mean_free_path_1e-16_ohm_m2": 11.1, "lowest_plasma_frequency_eV": 5.07, "highest_plasma_frequency_eV": 5.43, "resistivity_times_mean_free_path_along_best_axis_1e-16_ohm_m2": 10.1, "resistivity_times_mean_free_path_along_worst_axis_1e-16_ohm_m2": 13.6, "spin_polarisation_of_current_percent": 41}, "structure": {"cell": {"a": 2.912, "c": 8.742}, "sites": [["Fe", "1a", 0, 0, 0], ["Fe", "2g", 0, 0, 0.3225], ["Fe", "2h", 0.5, 0.5, 0.1606], ["Ir", "1d", 0.5, 0.5, 0.5]], "relaxed_in": "r²SCAN", "starting_structure": "a calculated one from the Alexandria database"}, "ground_state": {"method": "r²SCAN", "program": "dft", "energy_above_hull_meV_per_atom": 22, "magnetic_order": "ferromagnetic"}, "notes_on_the_results": {"notes": ["The plasma frequency is 5.43 eV in the ab plane and 5.07 along c, with a root mean square of 5.31.", "The resistivity times λ is 10.1 × 10⁻¹⁶ Ω m² in the ab plane and 13.6 along c, with a harmonic mean of 11.1.", "The mean plasma frequency is 4.45 eV for the majority spin and 2.89 eV for the minority spin, which add in squares. In these sums the two spins have 0.14 and 0.32 states per eV and atom, with root-mean-square velocities of 8.28 and 3.54 × 10⁵ m/s. With one relaxation time, the current's spin polarisation is 41%, in favour of the majority spin.", "The remaining notes are on the crystal's structure and ground state.", "Another structure of this formula, one from Alexandria in space group Cmmm, lies 20 meV per atom below the crystal."]}, "run_times": {"this_property": ["r²SCAN single point with band energies (6 atoms, 1,152 k-points, bands at 105 k-points, spin-polarised): 27 s on 4 vCPUs (AMD EPYC).", "r²SCAN single point with band energies, 2 runs (6 atoms, 1,152 k-points, spin-polarised): 12 s (bands at 270 k-points) and 12 s (bands at 320 k-points) on 16 vCPUs (AMD EPYC).", "BoltzTraP2, band interpolation and Boltzmann transport, 2 runs (6 atoms, 14 bands): 17 s (105 irreducible k-points) and 22 s (270 irreducible k-points) on 4 vCPUs (AMD EPYC).", "Together these used 11 vCPU-minutes."]}}